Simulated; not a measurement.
{"formula": "RbNaCa2Nb4O13", "space_group": "P4/mmm", "property": "relaxed structure and formation energy", "method": {"name": "r²SCAN", "program": "dft", "known_error": "On oxides and halides in our tests, it missed measured formation enthalpies by 0.07 eV per atom and volumes by 1% on average. Its competing phases and elements may have used any of our builds. Put on one zero, their energies agreed within 0.13 meV per atom in nine of ten, but about one magnetic run in fifty ended in another state."}, "notes": ["A learned potential took the relaxation's first steps, and DFT finished it. No distortion of lower symmetry was looked for, except any that an order of spins or orbitals brings, so the crystal may be unstable against one.", "The hull is built from a list of measured and predicted phases of these elements, in the same method. Most of those were relaxed by a learned potential and then loosely by DFT, which in a few left the potential's cell as it was.", "In our tests the cohesive energies of 22 transition metals missed by 0.4 eV per atom on average, and a compound carries its elements' errors in proportion.", "A label such as Nb1 counts that element's sites, in the structure's order.", "Our list of phases has no other structure of this formula, so none was compared.", "The relaxed crystal is itself among the listed phases, one from the Materials Project.", "The gap in r²SCAN is typically 20 to 30% too narrow, by our tests."], "values": {"formation_energy_eV_per_atom": -2.943, "energy_above_hull_meV_per_atom": 41, "cohesive_energy_eV_per_atom": 6.21, "band_gap_eV": 2.09, "gap_is_direct": false, "least_direct_gap_eV": 2.67, "density_g_per_cm3": 4.38, "volume_Å3_per_atom": 13.88, "magnetic_order": "none", "dimensions_of_bonding": 3, "is_polar": false, "nearest_neighbours_Å": {"Nb–O": 1.77, "Ca–O": 2.52, "Na–O": 2.77, "Rb–O": 3.16}, "neighbours": {"Rb": "8 O at 3.16 Å [distorted RbO₈ cube]", "Na": "12 O (4 at 2.77 and 8 at 2.81 Å) [NaO₁₂ cuboctahedron]", "Ca": "12 O (4 at 2.52, 4 at 2.79 and 4 at 2.93 Å) [CaO₁₂ cuboctahedron]", "Nb1": "6 O (1 at 1.77, 4 at 2.01 and 1 at 2.29 Å) [NbO₆ octahedron, uneven bonds, angles 78 to 102°]", "Nb2": "6 O (1 at 1.92, 4 at 1.96 and 1 at 2.00 Å) [NbO₆ octahedron]", "O1": "2 Nb at 2.00 Å (180° apart) and 4 Na at 2.77 Å", "O2": "1 Nb at 1.77 Å and 4 Rb at 3.16 Å", "O3": "2 Nb at 1.92 and 2.29 Å (180° apart) and 4 Ca at 2.79 Å", "O4": "2 Nb at 2.01 Å (155° apart) and 2 Ca at 2.52 Å", "O5": "2 Nb at 1.96 Å (179° apart), 2 Na at 2.81 Å and 2 Ca at 2.93 Å"}, "shortest_distances_of_other_pairs_Å": {"Na–Nb": 3.42, "Ca–Nb": 3.42, "Rb–Rb": 3.92, "Na–Na": 3.92, "Ca–Ca": 3.92, "Nb–Nb": 3.92}, "lowest_mixture_of_other_formulas": [{"formula": "RbCa2Nb3O10", "space_group": "Pc", "share_of_atoms": 0.762, "formation_energy_eV_per_atom": -3.059, "structure_is_from": "OQMD"}, {"formula": "NaNbO3", "space_group": "R3c", "share_of_atoms": 0.238, "formation_energy_eV_per_atom": -2.741, "structure_is_from": "the Materials Project"}], "energy_above_that_mixture_meV_per_atom": 41}, "structure": {"cell": {"a": 3.921, "c": 18.962}, "sites": [["Rb", "1a", 0, 0, 0], ["Na", "1b", 0, 0, 0.5], ["Ca", "2g", 0, 0, 0.2787], ["Nb", "2h", 0.5, 0.5, 0.1728], ["Nb", "2h", 0.5, 0.5, 0.3945], ["O", "1d", 0.5, 0.5, 0.5], ["O", "2h", 0.5, 0.5, 0.0796], ["O", "2h", 0.5, 0.5, 0.2933], ["O", "4i", 0, 0.5, 0.1953], ["O", "4i", 0, 0.5, 0.3937]], "relaxed_in": "r²SCAN", "before_relaxation": {"source": "a calculated one from the Materials Project", "space_group": "P4/mmm", "cell": {"a": 3.979, "c": 19.254}, "sites": [["Rb", "1a", 0, 0, 0], ["Na", "1b", 0, 0, 0.5], ["Ca", "2g", 0, 0, 0.2775], ["Nb", "2h", 0.5, 0.5, 0.1727], ["Nb", "2h", 0.5, 0.5, 0.3948], ["O", "1d", 0.5, 0.5, 0.5], ["O", "2h", 0.5, 0.5, 0.0793], ["O", "2h", 0.5, 0.5, 0.2931], ["O", "4i", 0, 0.5, 0.1947], ["O", "4i", 0, 0.5, 0.3946]]}}, "notes_on_the_results": {"notes": ["Through its 12 O, Na shares faces with 4 Na, 2 Ca and 8 Nb, and corners with 4 Na and 8 Ca. Through its 12 O, Ca shares faces with 1 Na, 4 Ca and 8 Nb, and corners with 4 Na and 4 Ca. Through its 6 O, Nb1 shares faces with 4 Ca, and corners with 5 Nb (Nb–O–Nb 155 to 180°). Through its 6 O, Nb2 shares faces with 4 Na and 4 Ca, and corners with 6 Nb (Nb–O–Nb 179 to 180°). That count leaves out Rb.", "The formation energy is relative to bcc Rb, bcc Na, fcc Ca, bcc Nb and O₂ molecules.", "No moments survive from a start with parallel spins.", "The band gap is indirect, from M to Γ. The least direct gap lies at Γ."]}, "run_times": {"relaxation_and_ground_state": ["The learned potential PET-MAD, first guess at the structure, which DFT may not use (21 atoms): 15 s on 4 vCPUs (AMD EPYC).", "r²SCAN single point, 2 runs (21 atoms): 21 s (32 k-points, spin-polarised) and 25 s (128 k-points) on 4 vCPUs (Intel Xeon).", "r²SCAN relaxation (21 atoms, 32 k-points, 8 steps): 28 s on 4 vCPUs (Intel Xeon).", "r²SCAN single point with band energies (21 atoms, 32 k-points, bands at 40 k-points): 8 s on 16 vCPUs (Intel Xeon).", "r²SCAN single point with band energies (21 atoms, 32 k-points, bands at 6 k-points): 18 s on 4 vCPUs (Intel Xeon).", "Together these used 9.3 vCPU-minutes."]}}